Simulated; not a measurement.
{"formula": "Na3WO4Cl", "space_group": "P4/nmm", "property": "relaxed structure and ground state", "method": {"name": "optB86b-vdW", "program": "VASP 6.6.1", "in_general": "The crystal is relaxed with density functional theory in VASP, a plane-wave PAW code, using optB86b-vdW, a nonlocal van der Waals functional, with spin. DFT starts from a learned potential's guess (PET-MAD or PET-OMat) where that lies near the starting structure, and from the starting structure too where the guess goes far. A few collinear magnetic orders are tried wherever a moment survives, and the relaxation keeps the starting symmetry unless such an order lowers it. All this is at 0 K, for perfectly ordered crystals, without zero-point energy, spin–orbit coupling or a Hubbard U. VASP gives the energies, forces and stresses, and our own optimiser moves the atoms and the cell, with the stress corrected for the finite cutoff."}, "structure": {"origin_choice": 2, "cell": {"a": 7.504, "c": 5.327}, "sites": [["Na", "2c", 0.25, 0.25, 0.3552], ["Na", "4d", 0, 0, 0], ["W", "2b", 0.75, 0.25, 0.5], ["O", "8i", 0.25, 0.559, 0.2974], ["Cl", "2c", 0.25, 0.25, 0.8391]], "relaxed_in": "optB86b-vdW", "starting_structure": "a measured one from the Crystallography Open Database", "before_relaxation": {"space_group": "P4/nmm", "origin_choice": 2, "cell": {"a": 7.518, "c": 5.36}, "sites": [["Na", "2c", 0.25, 0.25, 0.3603], ["Na", "4d", 0, 0, 0], ["W", "2b", 0.75, 0.25, 0.5], ["O", "8i", 0.25, 0.5611, 0.3019], ["Cl", "2c", 0.25, 0.25, 0.8435]]}}, "values": {"volume_Å3_per_atom": 16.67, "density_g_per_cm3": 3.9, "formation_energy_eV_per_atom": -2.224, "band_gap_eV": 4.66, "least_direct_gap_eV": 4.69, "magnetic_order": "none"}, "measured": ["Measured at an unlisted temperature: a = 7.518 Å and c = 5.360 Å (Han et al., Journal of Solid State Chemistry, 2016; COD 1561544). The relaxed volume is 1.0% smaller. In the measured cell, the relaxed fractional coordinates put every atom within 0.03 Å of its measured place."], "notes_on_the_results": {"notes": ["Relaxed Na₃WO₄Cl: space group P4/nmm, 18 atoms in the primitive cell, 16.67 Å³ per atom, 3.90 g/cm³", "Neighbours: Na1 has 4 O at 2.34 Å and 2 Cl at 2.58 and 2.75 Å [NaO₄Cl₂ octahedron, angles 82 to 98°]. Na2 has 4 O at 2.49 Å and 2 Cl at 2.79 Å [NaO₄Cl₂ octahedron, angles 79 to 101°]. W has 4 O at 1.79 Å [WO₄ tetrahedron]. O has 1 W at 1.79 Å and 3 Na (1 at 2.34 and 2 at 2.49 Å). Cl has 6 Na (1 at 2.58, 1 at 2.75 and 4 at 2.79 Å). The shortest Na–Na distance is 3.26 Å and Na–W 3.76 Å.", "Formation energy: −2.224 eV per atom, from bcc Na (space group Im-3m), bcc W (space group Im-3m), O₂ molecules and Cl₂ molecules.", "Magnetism: no moments survive from a start with parallel spins.", "Band gap (optB86b-vdW): 4.66 eV, indirect, from Z to Γ. The least direct gap is 4.69 eV, at Γ."]}, "run_times": {"this_calculation": ["VASP, optB86b-vdW single point, 2 runs (18 atoms): 43 s (72 k-points) and 2.0 min (16 k-points, spin-polarised, light settings) on 32 vCPUs (AMD EPYC).", "The learned potential PET-OMat, finite-difference Hessian to precondition DFT's relaxation (18 atoms): 10 s on 4 vCPUs (Intel Xeon).", "VASP, optB86b-vdW relaxation (18 atoms, 16 k-points, 3 steps): 81 s on 32 vCPUs (AMD EPYC).", "VASP, optB86b-vdW single point with band energies (18 atoms, 45 k-points, bands at 61 k-points): 1.9 min on 32 vCPUs (Intel Xeon).", "Together these used 3.2 vCPU-hours."]}}